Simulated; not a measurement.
{"formula": "V3Pd2", "space_group": "I4/mmm", "property": "altermagnetism and spin splitting", "method": {"name": "r²SCAN", "program": "dft", "known_error": "Its classing of a given order agreed with a second analysis for all 137 antiferromagnets in our tests, so it is as sure as the calculated order and structure."}, "notes": ["The remaining notes are on the crystal's structure and ground state.", "r²SCAN can give a metal moments that are too large, or that the real one lacks, and can choose the wrong order."], "structure": {"cell": {"a": 2.995, "c": 15.686}, "sites": [["V", "2a", 0, 0, 0], ["V", "4e", 0, 0, 0.4084], ["Pd", "4e", 0, 0, 0.1895]], "relaxed_in": "r²SCAN", "starting_structure": "a calculated one from the Open Quantum Materials Database"}, "values": {"is_altermagnet": false, "largest_spin_moment_within_a_sphere_μB": 1.14}, "ground_state": {"method": "r²SCAN", "program": "dft", "energy_above_hull_meV_per_atom": 0, "magnetic_order": "antiferromagnetic"}, "notes_on_the_results": {"notes": ["In the calculated order, spins are opposed in all of the V2–V2 pairs at 2.87 Å and in all at 2.99 Å. An element's sites are numbered as they come in the structure. The real crystal's pattern can be another.", "It isn't an altermagnet, since a translation takes one spin's atoms to the other's, which makes the two spins' bands the same at every k-point. None of the orders that were searched is one."]}}